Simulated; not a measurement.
{"formula": "Ag2PbHgCl6", "space_group": "R3", "property": "Bader charges", "method": {"name": "r²SCAN+rVV10, with Bader's analysis of the density", "program": "our DFT code", "known_error": "In our tests on over 100 crystals, our DFT code's and VASP's mean charges of an element differed by 0.01 e in the median, and by about 0.3 e at most, in perchlorates, where our DFT code's match a calculation with all the electrons."}, "notes": ["A Bader charge is not an oxidation state: in a salt it's usually smaller, and in an alloy it also counts how the atoms share the space.", "Our own script averages the atoms' charges, and gives any maximum of the density on a bond between two like atoms of a non-metal or metalloid to those atoms.", "The values leave out spin–orbit coupling.", "The remaining notes are on the crystal's structure and ground state.", "r²SCAN+rVV10 puts Cu's and Ag's filled d levels too high, so such a compound's gap is typically 1 to 2 eV too narrow, and can close."], "values": {"mean_charges_e": {"Ag": 0.62, "Pb": 1.34, "Hg": 0.96, "Cl": -0.59}, "mean_basin_volumes_Å3": {"Ag": 19.6, "Pb": 24.2, "Hg": 20.2, "Cl": 28.6}}, "structure": {"cell": {"a": 6.921, "c": 18.58}, "sites": [["Ag", "3a", 0, 0, 0], ["Ag", "3a", 0, 0, 0.4936], ["Pb", "3a", 0, 0, 0.1982], ["Hg", "3a", 0, 0, 0.6956], ["Cl", "9b", 0.0213, 0.7121, 0.5985], ["Cl", "9b", 0.0132, 0.3436, 0.7608]], "relaxed_in": "r²SCAN+rVV10", "starting_structure": "a calculated one from the Alexandria database"}, "ground_state": {"method": "r²SCAN+rVV10", "program": "our DFT code", "energy_above_hull_meV_per_atom": 47, "magnetic_order": "none"}, "run_times": {"this_property": ["Our DFT code, r²SCAN+rVV10 single point with Bader charges (10 atoms, 196 k-points): 26 s on 4 vCPUs (AMD EPYC)."]}}